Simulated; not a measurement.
{"formula": "KNaTeO3", "space_group": "P-3", "property": "effective masses", "method": {"name": "r²SCAN without spin–orbit coupling or phonons, as the bare bands' conductivity masses, averaged over each edge's carriers at 300 K", "program": "The DFT code and BoltzTraP2 26.3.1", "known_error": "In our tests against HSE06 with spin–orbit coupling, r²SCAN's mean masses were 8% off for the electrons of 12 semiconductors and 13% off for the holes of nine, which were mostly too light."}, "notes": ["A carrier's mass is the harmonic mean over directions.", "The distance to the next band is the least at one k-point, among the states within 0.1 eV of the edge.", "Coordinates of k are in the reciprocal axes of the conventional cell.", "The remaining notes are on the crystal's structure and ground state.", "The gap in r²SCAN is typically 20 to 30% too narrow, by our tests."], "structure": {"cell": {"a": 6.032, "c": 6.81}, "sites": [["K", "1a", 0, 0, 0], ["K", "1b", 0, 0, 0.5], ["Na", "2d", "1/3", "2/3", 0.1138], ["Te", "2d", "1/3", "2/3", 0.6455], ["O", "6g", 0.0625, 0.3899, 0.7723]], "relaxed_in": "r²SCAN", "starting_structure": "a calculated one, made by putting other elements into a structure from the Materials Project or the Crystallography Open Database and relaxing it with the learned potential PET-OMat"}, "values": {"electron_mass_mₑ": 1.6, "electron_masses_by_direction_mₑ": {"in the ab plane": 1.2, "along c": 4.0}, "electron_density_of_states_mass_mₑ": 2.6, "effective_density_of_conduction_states_at_300_K_per_cm3": 1e+20, "conduction_bottom_at": "near k = (0.33, 0.33, 0.16)", "distance_to_the_next_conduction_band_eV": 0.59, "hole_mass_mₑ": 2.4, "hole_masses_by_direction_mₑ": {"in the ab plane": 4.1, "along c": 1.4}, "hole_density_of_states_mass_mₑ": 2.5, "effective_density_of_valence_states_at_300_K_per_cm3": 1e+20, "valence_top_at": "A", "distance_to_the_next_valence_band_eV": 0.55}, "ground_state": {"method": "r²SCAN", "program": "dft", "energy_above_hull_meV_per_atom": 42, "magnetic_order": "none"}, "run_times": {"this_property": ["r²SCAN single point with band energies, 2 runs (12 atoms, 4×4×4 k-mesh): 11 s (bands at 1 k-point) and 25 s (bands at 52 k-points) on 4 vCPUs (Intel Xeon).", "r²SCAN single point with band energies, 4 runs (12 atoms, 4×4×4 k-mesh): from 7 s (bands at 155 k-points) to 18 s (bands at 320 k-points) on 16 vCPUs (Intel Xeon), summing to 52 s.", "BoltzTraP2, band interpolation and Boltzmann transport (12 atoms, 4 bands, 450 irreducible k-points): 7 s on 4 vCPUs (AMD EPYC).", "Together these used 17 vCPU-minutes."]}}